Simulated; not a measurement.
{"formula": "Mg5(BO3)3F", "space_group": "Pnma", "property": "point defect", "of": {"defect": "N on O's site", "site": ["O", "8d", 0.0542, 0.5546, 0.7431]}, "method": {"name": "HSE06 supercell at one k-point, with the atoms held where r²SCAN left them after a search in PBEsol, and corrected for its size, with a higher spin's energy counted from its closed shell's by a second code", "program": "VASP 6.6.1, with our DFT code for the band gap and the permittivities, our DFT code for the energy of a higher spin against its closed shell, and pydefect 0.10.1 for the correction", "known_error": "Only two deep acceptors' levels were checked, which were 0.06 and 0.13 eV deeper than measured. None of those checks against measurement had a state whose energy was counted from its closed shell's by a second code, as one is here."}, "notes": ["Charges from +1 to −1 were calculated, in a supercell of 144 atoms whose images lie 9.1 Å apart. There, at one mean-value k-point, away from Γ, VASP relaxed eleven defect structures with PBEsol, and then, with r²SCAN, the best at each charge that the defect held. A relaxation stops, often at its first step in the second functional, once it is predicted to gain under 4 meV more in the first or 8 meV in the second, and that gain is counted. One that runs out of steps may have up to 50 meV left. The size correction (after Kumagai and Oba) uses a static permittivity of 6.5 to 7.2 by axis. Of three sites it is on the one that is lowest at a charge of −1, by 0.49 and 0.51 eV in PBEsol. Its other charges were started only there, and on another site its levels may differ. Of the five sites that O has, only three were calculated.", "The remaining notes are on the crystal's structure and ground state.", "The gap in r²SCAN is typically 20 to 30% too narrow, by our tests."], "caution": "Some of these results are doubtful; see the notes after them.", "structure": {"cell": {"a": 10.046, "b": 14.822, "c": 4.528}, "sites": [["Mg", "4c", 0.0808, 0.25, 0.0027], ["Mg", "8d", 0.1312, 0.0571, 0.4996], ["Mg", "8d", 0.1515, 0.6487, 0.4891], ["B", "4c", 0.2223, 0.25, 0.4538], ["B", "8d", 0.0743, 0.576, 0.0354], ["O", "4c", 0.2537, 0.25, 0.7486], ["O", "8d", 0.0079, 0.1352, 0.8112], ["O", "8d", 0.0542, 0.5546, 0.7431], ["O", "8d", 0.1845, 0.5455, 0.194], ["O", "8d", 0.2007, 0.171, 0.2975], ["F", "4c", 0.4427, 0.25, 0.1849]], "relaxed_in": "r²SCAN", "starting_structure": "a calculated one from the Materials Project"}, "values": {"host_band_gap_eV": 7.27, "stable_charges": [1, 0, -1], "transition_levels": [{"charges": "+1/0", "above_valence_band_eV": null, "below_conduction_band_eV": null}, {"charges": "0/-1", "above_valence_band_eV": 2.87, "below_conduction_band_eV": 4.4}]}, "ground_state": {"method": "r²SCAN", "program": "our DFT code", "energy_above_hull_meV_per_atom": 0, "magnetic_order": "none"}, "notes_on_the_results": {"notes": ["VASP then ran HSE06 on three of the defect's structures and on the perfect cell, with the atoms held. Those are the states that were stable in r²SCAN or might become so, and the hybrid hasn't tested any other charge. The valence-band top is the perfect cell's highest level, moved by r²SCAN's step from its k-point to the true top, and the gap of 7.3 eV is HSE06's by our DFT code.", "As the Fermi level rises through the gap, the defect's charge goes from +1 to 0, then −1. (0/−1) lies 2.87 eV above the valence-band top and 4.40 eV below the conduction-band bottom.", "At a charge of −1, it has 2 B at 1.42 to 1.70 Å and 3 Mg at 2.12 to 2.20 Å, where O had 1 B at 1.38 Å and 3 Mg at 2.05 to 2.16 Å, and lies 0.4 Å off the site. At a charge of 0, with one unpaired electron and 73% of the atoms' spin on one N, it has 2 B at 1.44 to 1.75 Å and 2 Mg at 2.27 to 2.31 Å, where O had 1 B at 1.38 Å and 3 Mg at 2.05 to 2.16 Å (of which 1 Mg is now 2.42 Å away), and lies 0.4 Å off the site. At a charge of +1, with two unpaired electrons and 71% of the atoms' spin on one N, it has 1 B at 1.48 Å and 3 Mg at 2.30 to 2.36 Å, where O had 1 B at 1.38 Å and 3 Mg at 2.05 to 2.16 Å.", "Where a closed shell's last filled and first empty orbitals lay close in energy and were at least partly localised, our DFT code relaxed it in r²SCAN both without spin and as a triplet. For the charge of +1, where they lay 0.08 eV apart, the triplet was then relaxed in VASP too, and there it lies 0.74 eV lower than the closed shell, and so takes its place. Our DFT code then ran HSE06 on both spins, each held at its own structure in r²SCAN. The higher spin's energy is VASP's for the closed shell plus our DFT code's difference, and its atoms' spins are our DFT code's, by Hirshfeld's partition. In HSE06 the triplet at +1 is 1.09 eV lower than the closed shell, and takes its place. No state with opposed spins and no net moment was sought.", "Each charge's spin was chosen at a k-point that splits degenerate levels, and in PBEsol unless another came close there or a triplet was run as above, so a higher one may be the true one. Only the nearest neighbours are listed, so longer bonds may be left out.", "HSE06 often makes so wide a gap too narrow, by a few tenths of an eV or, in the widest, by over 2 eV, so levels may lie further from one edge or both than is given, and one just inside the true gap may be missed.", "With two or more holes, this defect may have a lower structure than the search found, since the atoms around it can then bond or move in more ways than were tried. So the values that this is likeliest to change aren't given, and the others are for the structures that were found."]}, "run_times": {"this_property": ["Our DFT code, r²SCAN single point (72 atoms, 16 k-points): 11 s on 16 vCPUs (AMD EPYC).", "Our DFT code, HSE06 single point with band energies (72 atoms, 8 k-points, bands at 1 k-point): 3.1 min on 32 vCPUs (AMD EPYC).", "Our DFT code, r²SCAN single point with band energies (72 atoms, 32 k-points, bands at 4 k-points): 20 s on 16 vCPUs (AMD EPYC).", "Our DFT code, r²SCAN DFPT Γ-point phonons, permittivity and Born charges with their ground state (72 atoms, 16 k-points, further k-points of its own for the field's response): 5.1 min on 16 vCPUs (AMD EPYC).", "pydefect, finite-size charge corrections, 15 runs: 3 to 4 s each on 4 vCPUs (AMD EPYC), summing to 48 s.", "Our DFT code, r²SCAN relaxation of a supercell's atoms, to compare its spins, 2 runs (144 atoms, 1 k-point): 3.2 min (2 steps) and 25 min (spin-polarised, 9 steps) on 4 vCPUs (Intel Xeon).", "Our DFT code, HSE06 single point of a supercell, to compare its spins, 2 runs (144 atoms, 1 k-point): 16 min and 23 min (spin-polarised) on 4 vCPUs (Intel Xeon).", "Its runs, timed or not, include those on the perfect crystal, and the semilocal search for the defect's structures."]}}